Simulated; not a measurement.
{"series": "Ions by the loss of Me from InMeₙ(OH2), in the gas", "what_changes": "the number of Me ligands, n", "about": "These values are gathered from the members' own records, and the series may have further members that aren't given here. A pair of members is compared in the methods that have both. The methods disagree on it if two put it in opposite orders, each by more than any stated margin, and it's otherwise too close to tell if one is within that margin. Signs are counted likewise. A percentage is null where the mean size is within the margin. Agreement between methods doesn't show that they're right.", "quantities": [{"quantity": "the threshold at 0 K of dissociative attachment, with the electron on what is lost, in eV"}, {"quantity": "the threshold at 0 K of dissociative ionisation, in eV", "methods_and_checks": ["A threshold is the least energy that an electron has to bring for the parts at rest, with no barrier or resonance calculated, and a negative one means that the step gives out energy. Single points in PySCF, in a triple-zeta basis with diffuse functions (quadruple zeta for CCSD(T)), on ωB97X-D3(BJ) structures, with a shared spin–orbit shift and, unless the value is vertical, zero-point energy. A member may never have been made. Each ion has the lowest form that any start reached. Other isomers weren't searched for, and may lie lower. The check that follows covers only the members that are marked as within it. On 16 measured thresholds of dissociative ionisation (of halomethanes, three hydrides and three carbonyls), ωB97M-V is off by a mean of 0.25 eV (2.1%), which passes the limit of 3% that was set beforehand, as do its trends."], "members": [{"member": "e⁻ + InMe(OH2) → In(OH2)⁺ + CH3 + 2 e⁻", "ωB97M-V": 7.36, "PBE0-D3(BJ)": 7.3, "r²SCAN-D4": 7.27, "B2GP-PLYP-D3(BJ)": 7.25, "CCSD(T)": 7.33}, {"member": "e⁻ + InMe2(OH2) → InMe(OH2)⁺ + CH3 + 2 e⁻", "ωB97M-V": 7.98, "PBE0-D3(BJ)": 7.85, "r²SCAN-D4": 7.77, "B2GP-PLYP-D3(BJ)": 7.8, "CCSD(T)": 7.93}, {"member": "e⁻ + InMe3(OH2) → InMe2(OH2)⁺ + CH3 + 2 e⁻", "ωB97M-V": 7.96, "PBE0-D3(BJ)": 7.83, "r²SCAN-D4": 7.74, "B2GP-PLYP-D3(BJ)": 7.84, "CCSD(T)": 7.98}], "agreement": {"margin": 0.05, "all methods": {"on_each_member's_sign": {"agree": 3, "disagree": 0}, "on_each_pair's_order": {"agree": 2, "disagree": 0, "too_close_to_tell": 1}}, "PBE0-D3(BJ) against ωB97M-V": {"on_each_member's_sign": {"agree": 3, "disagree": 0}, "on_each_pair's_order": {"agree": 2, "disagree": 0, "too_close_to_tell": 1}, "mean_difference": -0.107, "mean_absolute_difference_as_percent_of_the_mean_size": 1.4, "mean_absolute_difference_in_changes_between_members_as_percent_of_their_mean_size": 11.3}, "r²SCAN-D4 against ωB97M-V": {"on_each_member's_sign": {"agree": 3, "disagree": 0}, "on_each_pair's_order": {"agree": 2, "disagree": 0, "too_close_to_tell": 1}, "mean_difference": -0.173, "mean_absolute_difference_as_percent_of_the_mean_size": 2.2, "mean_absolute_difference_in_changes_between_members_as_percent_of_their_mean_size": 21.0}, "B2GP-PLYP-D3(BJ) against ωB97M-V": {"on_each_member's_sign": {"agree": 3, "disagree": 0}, "on_each_pair's_order": {"agree": 2, "disagree": 0, "too_close_to_tell": 1}, "mean_difference": -0.137, "mean_absolute_difference_in_changes_between_members_as_percent_of_their_mean_size": 11.3}, "CCSD(T) against ωB97M-V": {"on_each_member's_sign": {"agree": 3, "disagree": 0}, "on_each_pair's_order": {"agree": 2, "disagree": 0, "too_close_to_tell": 1}, "mean_difference": -0.02, "mean_absolute_difference_as_percent_of_the_mean_size": 0.4, "mean_absolute_difference_in_changes_between_members_as_percent_of_their_mean_size": 11.3}}}, {"quantity": "the threshold at 0 K of dissociative attachment, with the electron on what remains, in eV"}]}